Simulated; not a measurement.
{"formula": "La3YTe6", "space_group": "Pnnm", "property": "spin–orbit splittings at the band edges", "method": {"name": "r²SCAN with spin–orbit coupling", "program": "dft", "known_error": "In our tests on 11 semiconductors with no atom heavier than tellurium, r²SCAN's split-off energies were typically 5% under the measured ones (in Carrier and Wei, arXiv:cond-mat/0403409), while its gaps are usually too narrow, and its spin splittings have had only one test against measurement (Sakano et al., arXiv:1205.3005)."}, "notes": ["The bands, and so the gap, were made self-consistent with spin–orbit coupling, with no atom moved.", "The crystal has an inversion, which with time reversal keeps every level twofold, so no band's spins are split.", "The remaining notes are on the crystal's structure and ground state.", "The ground state's band edges weren't searched for again with spin–orbit coupling, so its gap with that may be too wide. The ground state's two gaps alone don't show whether spin–orbit coupling has inverted the bands.", "With spin–orbit coupling a gap in r²SCAN+rVV10 is usually too narrow, unless the bands are inverted, so it needn't be nearer the real one than the gap without."], "caution": "Some of these results are doubtful; see the notes after them.", "values": {"r²SCAN_gap_without_the_coupling_eV": 0.3, "r²SCAN_gap_with_the_coupling_eV": 0.14, "valence_top_at": "Γ", "conduction_bottom_at": "Γ", "valence_spin_splitting_meV": 0, "valence_spin_splitting_coefficient_α_eV_Å": 0, "conduction_spin_splitting_meV": 0, "conduction_spin_splitting_coefficient_α_eV_Å": 0}, "structure": {"cell": {"a": 15.744, "b": 19.221, "c": 4.44}, "sites": [["La", "4g", 0.2499, 0.1, 0], ["La", "4g", 0.3212, 0.8493, 0], ["La", "4g", 0.4499, 0.2803, 0], ["Y", "2a", 0, 0, 0], ["Y", "2c", 0, 0.5, 0], ["Te", "4g", 0.1044, 0.2445, 0], ["Te", "4g", 0.1262, 0.8878, 0], ["Te", "4g", 0.1885, 0.7112, 0], ["Te", "4g", 0.1909, 0.4765, 0], ["Te", "4g", 0.4072, 0.581, 0], ["Te", "4g", 0.4745, 0.1075, 0]], "relaxed_in": "r²SCAN+rVV10", "starting_structure": "a guess, made by putting other elements into another crystal's structure, and relaxing or resizing it with learned potentials"}, "ground_state": {"method": "r²SCAN+rVV10", "program": "dft", "energy_above_hull_meV_per_atom": 0, "magnetic_order": "none"}, "notes_on_the_results": {"notes": ["In so narrow a gap the coupling may have inverted the bands, which this calculation doesn't check.", "Without the coupling, neither edge is a threefold level that lies clear of the other bands, so no split-off energy is given.", "The remaining notes are on the crystal's structure and ground state.", "In r²SCAN+rVV10, a gap as narrow as this crystal's is often half the real one, or less."]}, "run_times": {"this_property": ["r²SCAN single point (40 atoms, 8 k-points): 57 s on 4 vCPUs (Intel Xeon).", "r²SCAN single point (40 atoms, 28 k-points): 37 s on 16 vCPUs (Intel Xeon).", "r²SCAN single point with band energies, 2 runs (40 atoms, 16 k-points): 22 s (bands at 5 k-points) and 2.0 min (bands at 64 k-points) on 16 vCPUs (Intel Xeon).", "r²SCAN+SOC single point with band energies (40 atoms, 12 k-points, with a search for the band edges over many further k-points): 4.3 min on 16 vCPUs (Intel Xeon).", "Together these used 2.0 vCPU-hours."]}}